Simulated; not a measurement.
{"formula": "Na3LiAg4Cl8", "space_group": "R-3m", "property": "effective masses", "method": {"name": "r²SCAN without spin–orbit coupling or phonons, as the bare bands' conductivity masses, averaged over each edge's carriers at 300 K", "program": "The DFT code and BoltzTraP2 26.3.1", "known_error": "In our tests against HSE06 with spin–orbit coupling, r²SCAN's mean masses were 8% off for the electrons of 12 semiconductors and 13% off for the holes of nine, which were mostly too light."}, "notes": ["A carrier's mass is the harmonic mean over directions.", "The distance to the next band is the least at one k-point, among the states within 0.1 eV of the edge.", "The calculated cell is nearly 4 copies of a smaller one. That folds the bands, so the next band can be the same one, brought from another wavevector.", "The remaining notes are on the crystal's structure and ground state.", "r²SCAN puts Cu's and Ag's filled d levels too high, so such a compound's gap is typically 1 to 2 eV too narrow, and can close."], "structure": {"cell": {"a": 7.854, "c": 19.014}, "sites": [["Na", "9d", 0.5, 0, 0.5], ["Li", "3b", 0, 0, 0.5], ["Ag", "3a", 0, 0, 0], ["Ag", "9e", 0.5, 0, 0], ["Cl", "6c", 0, 0, 0.2502], ["Cl", "18h", 0.1627, 0.8373, 0.5815]], "relaxed_in": "r²SCAN", "starting_structure": "a calculated one from the Alexandria database"}, "values": {"electron_mass_mₑ": 0.39, "electron_density_of_states_mass_mₑ": 0.39, "effective_density_of_conduction_states_at_300_K_per_cm3": 6e+18, "distance_to_the_next_conduction_band_eV": 1.39, "hole_mass_mₑ": 2.8, "hole_masses_by_direction_mₑ": {"in the ab plane": 3.6, "along c": 2.0}, "hole_density_of_states_mass_mₑ": 6.9, "effective_density_of_valence_states_at_300_K_per_cm3": 4.6e+20, "distance_to_the_next_valence_band_eV": 0.0}, "ground_state": {"method": "r²SCAN", "program": "dft", "energy_above_hull_meV_per_atom": 18, "magnetic_order": "none"}, "notes_on_the_results": {"notes": ["The remaining notes are on the crystal's structure and ground state.", "The crystal's relaxation began in space group C2/m with 16 atoms in the primitive cell, and ended within 0.03 Å of the higher symmetry of space group R-3m."]}, "run_times": {"this_property": ["r²SCAN single point with band energies, 5 runs (16 atoms, 3×3×3 k-mesh): from 5 s (bands at 50 k-points) to 30 s (bands at 320 k-points) on 16 vCPUs, summing to 91 s.", "BoltzTraP2, band interpolation and Boltzmann transport (16 atoms, 9 bands, 578 irreducible k-points): 7 s on 4 vCPUs (Intel Xeon).", "Together these used 25 vCPU-minutes."]}}